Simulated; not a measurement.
{"formula": "ZrSi2", "space_group": "Cmcm", "property": "barrier to an atom's migration", "of": {"atom": "Si", "mechanism": "vacancy", "path": "the easiest"}, "method": {"name": "r²SCAN in a supercell, on paths from nudged elastic bands in the learned potential PET-MAD", "program": "The DFT code, with UPET 0.3.1 and ASE 3.30 for the paths", "known_error": "For vacancies in eight pure metals in our tests, plain r²SCAN missed measured barriers by 0.12 eV on average."}, "notes": ["The barrier is the least energy, above the lowest form of one isolated vacancy, at which the hops that were found join into an endless path. The energy to make the vacancy, its binding to other defects, and zero-point motion are left out.", "The supercell has 54 atoms and repeats every 9.3 Å, with the crystal's lattice held. The vacancy is neutral, since the crystal is a metal.", "The potential's own values and the size corrections come from structures that the learned potential PET-MAD relaxed and DFT didn't. The potential was trained on r²SCAN.", "Only hops between Si's own sites were tried, though in an alloy a path through another element's may be lower.", "Each energy has its own size correction, for the strain between the defect and its periodic copies, which the potential finds in a cell of 324 atoms.", "An element's sites are numbered in the order in which the structure lists them.", "Fixed settings of the search for hops, unless a run says otherwise: BFGS relaxes the defect's forms to 0.015 eV/Å or for 150 steps, whichever comes first. A band starts with 5 to 9 images between its ends, and has springs of 1 eV/Å² and the improved tangent. FIRE moves it to 0.3 eV/Å or for 25 steps, and then, with its top image climbing and looser limits for the others, to 0.04 eV/Å or for 80 steps. A band that passes a resting place is split there. A top image that hasn't settled is then moved on its own, by BFGS. A hop is given up if its ends relax to other places, if over 0.12 eV/Å is left on its top image, or if an atom jumps over 2.2 Å between images. In a larger cell BFGS relaxes each form and saddle to 0.01 eV/Å or for 110 steps, with a saddle kept from moving along its band. Any band still running 120 minutes into the search is stopped, and so is any relaxation at 180 minutes.", "Fixed settings of DFT's correction of a hop: it takes up to 10 quasi-Newton steps, which start from the potential's force constants and move no atom over 0.2 Å. They end once the next is predicted to change the energy by under 0.02 eV, or 0.06 after the last that is allowed, and that change is added. A saddle whose first forces reach 0.15 eV/Å (rms) is also tested by a step off it, if any step is left."], "caution": "Some of these results are doubtful; see the notes after them.", "values": {"barrier_eV": 0.33, "path_crosses_the_crystal": "along c", "hops_calculated_in_DFT": [{"between": "Si1 and Si1", "length_Å": 2.39, "direction": "in the bc plane", "saddle_above_the_lowest_form_eV": 0.33}], "neighbours_of_the_moving_atom": {"at_the_limiting_saddle": "4 Zr at 2.65 Å and 2 Si at 2.67 Å", "nearest_other_atom_there": "Zr at 3.66 Å", "nearest_Zr_there_had_they_not_moved": "2.59 Å", "nearest_Zr_when_it_is_on_its_lattice_site": "6 at 2.72 to 2.98 Å"}, "size_correction_in_the_barrier_eV": 0.0, "by_the_learned_potential_alone": {"barrier_eV": 0.4, "energies_along_the_limiting_hop_without_size_correction_eV": [0.0, 0.13, 0.32, 0.4, 0.29, 0.11, 0.0], "limiting_hop_bows_by_Å": 0.0}}, "structure": {"cell": {"a": 3.687, "b": 14.868, "c": 3.666}, "sites": [["Zr", "4c", 0, 0.1059, 0.25], ["Si", "4c", 0, 0.4483, 0.25], ["Si", "4c", 0, 0.7498, 0.25]], "relaxed_in": "r²SCAN", "starting_structure": "a measured one from the Crystallography Open Database"}, "ground_state": {"method": "r²SCAN", "program": "dft", "energy_above_hull_meV_per_atom": 0, "magnetic_order": "none"}, "notes_on_the_results": {"notes": ["As the potential relaxes it, without DFT, the vacancy is lowest at Si1. It is 0.93 eV higher at Si2.", "On the potential's vacancy and saddle, r²SCAN found forces of 0.11 eV/Å (rms). Relaxing them in r²SCAN moved atoms by up to 0.08 Å. That took 1 step for the vacancy and 1 step for the saddle.", "No barrier is given for all three directions, since the lowest path that was found between Si's own sites needs a hop of 3.48 Å, while Zr's lie 2.72 Å from them, so that a cycle of jumps through those, which isn't tried, may be lower.", "In the supercell the potential has 0.40 eV for the saddle that limits its own easiest path, and on the same structures, with no atom moved, a second potential, PET-OMat, has 0.36 eV.", "The search follows a limited number of forms and hops, and can miss a lower path. Of 10 candidate hops, 8 were followed to a saddle."]}, "run_times": {"this_property": ["The learned potential PET-MAD, relaxations and nudged elastic bands for a vacancy's hops (53 atoms, at least 8 paths, minima and saddles relaxed again with 323 atoms): 2.0 min on 16 vCPUs (Intel Xeon).", "The learned potential PET-MAD, finite-difference Hessian to precondition DFT's steps, 2 runs (53 atoms): 37 to 44 s each on 4 vCPUs.", "r²SCAN single point, 4 runs (53 atoms, 60 k-points): 30 to 52 s each on 16 vCPUs (AMD EPYC), summing to 2.7 min.", "Together these used 80 vCPU-minutes."]}}